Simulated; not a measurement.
{"formula": "LaCo9Ga4", "space_group": "I4/mcm", "property": "relaxed structure and formation energy", "method": {"name": "r²SCAN", "program": "dft", "known_error": "On magnetic metals in our tests, it missed measured formation enthalpies by 0.08 eV per atom and volumes by 2% on average. Its competing phases and elements may have used any of our builds. Put on one zero, their energies agreed within 0.13 meV per atom in nine of ten, but about one magnetic run in fifty ended in another state."}, "notes": ["A learned potential took the relaxation's first steps, and DFT finished it. No distortion of lower symmetry was looked for, except any that an order of spins or orbitals brings, so the crystal may be unstable against one.", "The hull is built from a list of measured and predicted phases of these elements, in the same method. Most of those were relaxed by a learned potential and then loosely by DFT, which in a few left the potential's cell as it was.", "In our tests the cohesive energies of 22 transition metals missed by 0.4 eV per atom on average, and a compound carries its elements' errors in proportion.", "The states at the Fermi level are averaged over about 0.1 eV.", "A label such as Co1 counts that element's sites, in the structure's order.", "The formation energy is relative to double hcp La, ferromagnetic fcc Co (lower in r²SCAN than its usual form) and α-Ga.", "Our list of phases has no other structure of this formula, so none was compared.", "r²SCAN puts the magnetic metals Cr, Fe and Co too low in energy beside many of their compounds, so one that has been made can seem unstable, most of all where that element is among its competing phases. In our tests, the formation energies of CoSb, Co₂P, Zr₂Co, HfCo₂, FeGe, FeSi and Cr₃Si lay about 0.1 to 0.2 eV per atom above measured ones, but those of Pt's alloys with Cr or Fe (CrPt₃, FePt, FePt₃ and Fe₃Pt) lay about as far below.", "r²SCAN can give a metal moments that are too large, or that the real one lacks, and can choose the wrong order."], "values": {"formation_energy_eV_per_atom": -0.178, "energy_above_hull_meV_per_atom": 52, "cohesive_energy_eV_per_atom": 4.31, "band_gap_eV": 0.0, "states_at_fermi_level_per_eV_per_atom": 0.83, "unenhanced_sommerfeld_coefficient_mJ_per_K2_per_mol_of_atoms": 1.96, "density_g_per_cm3": 8.32, "volume_Å3_per_atom": 13.51, "magnetic_order": "ferromagnetic", "kind_of_order_is_decided_in_this_method": true, "net_moment_μB_per_formula_unit": 13.65, "dimensions_of_bonding": 3, "is_polar": false, "nearest_neighbours_Å": {"Co–Co": 2.35, "Co–Ga": 2.43, "La–Ga": 3.28}, "neighbours": {"La": "8 Ga at 3.28 Å and 16 Co (8 at 3.35 and 8 at 3.39 Å)", "Co1": "8 Co (4 at 2.38 and 4 at 2.48 Å) and 4 Ga at 2.55 Å [icosahedron]", "Co2": "6 Co at 2.35 to 2.78 Å, 4 Ga (2 at 2.55 and 2 at 2.62 Å) and 2 La at 3.35 Å [1 more Co at 3.33 Å]", "Co3": "6 Co (1 at 2.38, 3 at 2.51 and 2 at 2.58 Å), 4 Ga (1 at 2.43, 1 at 2.47 and 2 at 2.49 Å) and 2 La at 3.39 Å", "Ga": "9 Co at 2.43 to 2.62 Å, 2 Ga at 2.94 and 3.26 Å and 2 La at 3.28 Å"}, "lowest_mixture_of_other_formulas": [{"formula": "Co", "share_of_atoms": 0.5}, {"formula": "CoGa", "space_group": "Pm-3m", "share_of_atoms": 0.286, "formation_energy_eV_per_atom": -0.189, "structure_is_from": "the Materials Project"}, {"formula": "LaGa2", "space_group": "P6/mmm", "share_of_atoms": 0.214, "formation_energy_eV_per_atom": -0.819, "structure_is_from": "the Materials Project"}], "energy_above_that_mixture_meV_per_atom": 52}, "structure": {"cell": {"a": 8.063, "c": 11.64}, "sites": [["La", "4a", 0, 0, 0.25], ["Co", "4d", 0, 0.5, 0], ["Co", "16k", 0.0584, 0.198, 0], ["Co", "16l", 0.1099, 0.6099, 0.3264], ["Ga", "16l", 0.1829, 0.6829, 0.1262]], "relaxed_in": "r²SCAN", "before_relaxation": {"source": "a calculated one from the Alexandria database", "space_group": "I4/mcm", "cell": {"a": 7.998, "c": 11.766}, "sites": [["La", "4a", 0, 0, 0.25], ["Co", "4d", 0, 0.5, 0], ["Co", "16k", 0.0613, 0.1987, 0], ["Co", "16l", 0.113, 0.613, 0.3256], ["Ga", "16l", 0.1798, 0.6798, 0.1254]]}}, "notes_on_the_results": {"notes": ["The relaxed crystal is itself among the listed phases, one built by analogy."]}, "run_times": {"relaxation_and_ground_state": ["The learned potential PET-OMat, first guess at the structure, which DFT may not use (28 atoms): 8 s on 4 vCPUs (AMD EPYC).", "r²SCAN single point, 2 runs (28 atoms): 26 s (5×5×5 k-mesh, light settings) and 48 s (3×3×3 k-mesh, spin-polarised) on 4 vCPUs (Intel Xeon).", "r²SCAN single point, 23 runs (spin-polarised): from 21 s (28 atoms, 5×5×5 k-mesh, light settings) to 5.8 min (112 atoms, 72 k-points) on 16 vCPUs, summing to 27 min.", "r²SCAN relaxation, 5 runs (spin-polarised, 6 steps): from 52 s (28 atoms, 5×5×5 k-mesh) to 8.2 min (112 atoms, 32 k-points) on 16 vCPUs (Intel Xeon), summing to 15 min.", "r²SCAN single point with band energies (28 atoms, 288 k-points, bands at 59 k-points, spin-polarised): 98 s on 16 vCPUs (Intel Xeon).", "Together these used 12 vCPU-hours."]}}